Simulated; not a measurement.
{"formula": "MnCrTi3(PO4)6", "space_group": "P1", "property": "Bader charges", "method": {"name": "r²SCAN+U (U = 1.7 eV on Mn, 1 eV on Cr and 1.4 eV on Ti), with Bader's analysis of the density", "program": "our DFT code", "known_error": "In our tests on over 100 crystals, our DFT code's and VASP's mean charges of an element differed by 0.01 e in the median, and by about 0.3 e at most, in perchlorates, where our DFT code's match a calculation with all the electrons."}, "notes": ["Sites are numbered by element in the order of the structure's list, and are given only where an element's atoms differ by 0.05 e or more.", "A Bader charge is not an oxidation state: in a salt it's usually smaller, and in an alloy it also counts how the atoms share the space.", "Our own script averages the atoms' charges, and gives any maximum of the density on a bond between two like atoms of a non-metal or metalloid to those atoms.", "The remaining notes are on the crystal's structure and ground state.", "In our tests on oxides, the gap in r²SCAN with a U missed measured ones by 0.5 eV on average, and was about as often too wide as too narrow.", "r²SCAN+U can choose the wrong magnetic order, or give one to a crystal that really has none.", "With a U, an order of the d orbitals can distort a crystal far more than it really does."], "caution": "The crystal's structure or ground state is in some doubt; see the notes after the results.", "values": {"mean_charges_e": {"Mn": 1.64, "Cr": 2.2, "Ti": 2.52, "P": 3.91, "O": -1.45}, "charges_of_unlike_sites_e": {"O1": -1.43, "O2": -1.5, "O3": -1.48, "O4": -1.49, "O5": -1.42, "O6": -1.43, "O7": -1.5, "O8": -1.49, "O9": -1.43, "O10": -1.44, "O11": -1.43, "O12": -1.48, "O13": -1.49, "O14": -1.44, "O15": -1.43, "O16": -1.44, "O17": -1.49, "O18": -1.44, "O19": -1.44, "O20": -1.37, "O21": -1.49, "O22": -1.5, "O23": -1.46, "O24": -1.37}, "mean_basin_volumes_Å3": {"Mn": 11.8, "Cr": 6.9, "Ti": 6.7, "P": 2.8, "O": 15.7}}, "structure": {"cell": {"a": 8.53, "b": 8.531, "c": 8.533, "alpha": 119.95, "beta": 119.75, "gamma": 90.11}, "sites": [["Mn", "1a", 0, 0, 0], ["Cr", "1a", 0.8544, 0.1483, 0.7139], ["Ti", "1a", 0.1438, 0.853, 0.2916], ["Ti", "1a", 0.3638, 0.6351, 0.7332], ["Ti", "1a", 0.6305, 0.3646, 0.268], ["P", "1a", 0.0267, 0.2459, 0.4914], ["P", "1a", 0.2434, 0.4548, 0.2144], ["P", "1a", 0.4588, 0.9712, 0.2146], ["P", "1a", 0.5425, 0.0317, 0.7881], ["P", "1a", 0.75, 0.5393, 0.784], ["P", "1a", 0.9661, 0.7567, 0.5133], ["O", "1a", 0.0033, 0.8191, 0.3908], ["O", "1a", 0.058, 0.0842, 0.326], ["O", "1a", 0.081, 0.2593, 0.0219], ["O", "1a", 0.1386, 0.719, 0.6495], ["O", "1a", 0.1792, 0.6158, 0.1932], ["O", "1a", 0.2091, 0.4195, 0.6659], ["O", "1a", 0.2617, 0.9391, 0.1808], ["O", "1a", 0.2863, 0.4893, 0.426], ["O", "1a", 0.3801, 0.9893, 0.5656], ["O", "1a", 0.4147, 0.4508, 0.2009], ["O", "1a", 0.4479, 0.7855, 0.0321], ["O", "1a", 0.4848, 0.1367, 0.1975], ["O", "1a", 0.514, 0.8621, 0.7974], ["O", "1a", 0.5518, 0.2167, 0.9673], ["O", "1a", 0.5798, 0.5462, 0.7995], ["O", "1a", 0.6195, 0.0121, 0.4346], ["O", "1a", 0.7056, 0.5034, 0.5718], ["O", "1a", 0.7381, 0.0652, 0.8185], ["O", "1a", 0.7846, 0.5834, 0.3391], ["O", "1a", 0.8175, 0.3818, 0.8131], ["O", "1a", 0.856, 0.2849, 0.3561], ["O", "1a", 0.9132, 0.7353, 0.9745], ["O", "1a", 0.9349, 0.92, 0.6782], ["O", "1a", 0.9963, 0.1873, 0.6216]], "relaxed_in": "r²SCAN+U (U = 1.7 eV on Mn, 1 eV on Cr and 1.4 eV on Ti)", "starting_structure": "a calculated one from the Materials Project"}, "ground_state": {"method": "r²SCAN+U", "program": "our DFT code", "energy_above_hull_meV_per_atom": 22, "magnetic_order": "ferromagnetic", "kind_of_order_is_decided_in_this_method": false}, "notes_on_the_results": {"notes": ["The remaining notes are on the crystal's structure and ground state.", "The crystal's relaxation began in space group R3 with 35 atoms in the primitive cell, and didn't keep that symmetry.", "The magnetic order is undecided, since the lowest states are too close to rank with confidence."]}, "run_times": {"this_property": ["Our DFT code, r²SCAN+U single point with Bader charges (35 atoms, 160 k-points, spin-polarised): 7.2 min on 16 vCPUs (AMD EPYC)."]}}